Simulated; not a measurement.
{"formula": "Mg7In12Sn", "space_group": "R-3", "property": "electric field gradients and quadrupole couplings", "method": {"name": "r²SCAN", "program": "dft", "known_error": "In our tests on 74 crystals, 83 quadrupole couplings of various elements lay typically 10% from the measured ones, and within 25% four times in five, though small ones can be far off."}, "notes": ["The gradients are for atoms at rest. Vzz is the tensor's principal value of largest size. A coupling is the size of eQVzz/h, for the isotope's tabulated quadrupole moment Q (Stone, IAEA, INDC(NDS)-0833, 2021). A site's number counts its element's sites in the structure's order.", "Spin–orbit coupling is left out, which can move the gradients at and beside In and Sn. In our tests it moved some heavy elements' by next to nothing, and Bi's in Bi₂Se₃ by over half."], "caution": "Some of these results are doubtful; see the notes after them.", "values": {"sites": {"Mg1": {"Vzz_1e21_V_per_m2": 0.92, "asymmetry": 0.0, "isotope": "25Mg", "quadrupole_coupling_size_MHz": 4.42, "highest_NQR_line_MHz": 1.33}, "Mg2": {"Vzz_1e21_V_per_m2": 0.5, "asymmetry": 0.55, "isotope": "25Mg", "quadrupole_coupling_size_MHz": 2.39, "highest_NQR_line_MHz": 0.68}, "In1": {"Vzz_1e21_V_per_m2": 7.1, "asymmetry": 0.45, "Vzz_axis": "at 89° to its shortest bond (to Mg)", "isotope": "115In", "quadrupole_coupling_size_MHz": 132, "highest_NQR_line_MHz": 21.7}, "In2": {"Vzz_1e21_V_per_m2": -6.22, "asymmetry": 0.86, "Vzz_axis": "at right angles to c (towards a neighbouring Mg)", "isotope": "115In", "quadrupole_coupling_size_MHz": 116, "highest_NQR_line_MHz": 18.1}, "Sn": {"Vzz_1e21_V_per_m2": 12.3, "asymmetry": 0.0}}}, "structure": {"cell": {"a": 13.451, "c": 9.338}, "sites": [["Mg", "3a", 0, 0, 0], ["Mg", "18f", 0.0595, 0.2445, 0.4227], ["In", "18f", 0.0445, 0.2058, 0.7515], ["In", "18f", 0.0456, 0.2428, 0.0866], ["Sn", "3b", 0, 0, 0.5]], "relaxed_in": "r²SCAN", "starting_structure": "a calculated one from the Alexandria database"}, "ground_state": {"method": "r²SCAN", "program": "dft", "energy_above_hull_meV_per_atom": 67, "magnetic_order": "none"}, "notes_on_the_results": {"notes": ["By Löwdin's projections, In1's p orbital along the axis of Vzz holds 0.63 electrons, and the two across it 0.81 each on average; In2's p orbital along the axis of Vzz holds 0.89 electrons, and the two across it 0.69 each on average. These counts move charge from anions to cations, so they compare only between sites with like neighbours, and to about 0.03 electron. In our tests such counts followed large changes of a gradient, but not always those of about 10%.", "At Mg1, Mg2 and Sn, a coarser mesh of k-points may change the gradient by up to a quarter, or by 0.04 × 10²¹ V/m² where it is small.", "Where the asymmetry is near 1, Vzz's sign and axis say little."]}, "run_times": {"this_property": ["r²SCAN single point with electric field gradients, 2 runs (20 atoms): 19 s (6×6×6 k-mesh) and 33 s (400 k-points) on 16 vCPUs (Intel Xeon).", "r²SCAN single point (20 atoms, 6×6×6 k-mesh): 32 s on 16 vCPUs (Intel Xeon).", "Together these used 22 vCPU-minutes."]}}